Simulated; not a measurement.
{"formula": "Ac2PbAt2", "space_group": "R-3m", "property": "spin–orbit splittings at the band edges", "method": {"name": "r²SCAN with spin–orbit coupling", "program": "dft", "known_error": "In our tests on 11 semiconductors with no atom heavier than tellurium, r²SCAN's split-off energies were typically 5% under the measured ones (in Carrier and Wei, arXiv:cond-mat/0403409), while its gaps are usually too narrow, and its spin splittings have had only one test against measurement (Sakano et al., arXiv:1205.3005)."}, "notes": ["The bands, and so the gap, were made self-consistent with spin–orbit coupling, with no atom moved.", "The crystal has an inversion, which with time reversal keeps every level twofold, so no band's spins are split.", "Coordinates of k are in the reciprocal axes of the conventional cell.", "The remaining notes are on the crystal's structure and ground state.", "Nearly all the compounds of At from which the hull is built are copies of like elements' compounds, so a missing competing phase is likelier than usual.", "Spin–orbit coupling, left out unless a result names it, is strong in At. In our r²SCAN tests it raised four astatides' formation energies by 0.2 eV per At atom, lowered KAtF₄'s by as much, and narrowed the astatides' gaps by up to 0.9 eV.", "The ground state's two gaps alone don't show whether spin–orbit coupling has inverted the bands.", "Without spin–orbit coupling, the gap in r²SCAN+rVV10 of a compound of Pb, Bi or Po can be far wider than the real one, as it is in PbTe and Bi₂Te₃.", "With spin–orbit coupling a gap in r²SCAN+rVV10 is usually too narrow, unless the bands are inverted, so it needn't be nearer the real one than the gap without."], "caution": "Some of these results are doubtful; see the notes after them.", "structure": {"cell": {"a": 4.849, "c": 33.798}, "sites": [["Ac", "6c", 0, 0, 0.3877], ["Pb", "3a", 0, 0, 0], ["At", "6c", 0, 0, 0.2155]], "relaxed_in": "r²SCAN+rVV10", "starting_structure": "a guess, made by putting other elements into another crystal's structure, with its cell estimated from like compounds, by learned potentials and a fit to DFT's volumes"}, "values": {"r²SCAN_gap_without_the_coupling_eV": 0.63, "r²SCAN_gap_with_the_coupling_eV": 0.23, "valence_top_at": "Γ", "conduction_bottom_at": "zone-boundary point k = (0, 0.5, 1)", "valence_spin_splitting_meV": 0, "valence_spin_splitting_coefficient_α_eV_Å": 0, "conduction_spin_splitting_meV": 0, "conduction_spin_splitting_coefficient_α_eV_Å": 0}, "ground_state": {"method": "r²SCAN+rVV10", "program": "dft", "energy_above_hull_meV_per_atom": 0, "magnetic_order": "none"}, "notes_on_the_results": {"notes": ["In so narrow a gap the coupling may have inverted the bands, which this calculation doesn't check.", "Without the coupling, the valence edge at Γ has three levels within 680 meV. With it, the second pair of levels there lies 300 meV lower than the first, and the third 1.54 eV lower. The closest fit to one threefold level has a split-off energy of 1.24 eV. That doesn't count as a value, since levels so far apart may be unrelated, and fit by chance.", "Without the coupling, the conduction edge isn't a threefold level that lies clear of the other bands, so it gets no split-off energy."]}, "run_times": {"this_property": ["r²SCAN single point, 2 runs (5 atoms): 13 s (49 k-points) and 42 s (242 k-points) on 4 vCPUs (Intel Xeon).", "r²SCAN single point with band energies, 4 runs (5 atoms, 100 k-points): from 21 s (bands at 12 k-points) to 32 s (bands at 54 k-points) on 4 vCPUs (Intel Xeon), summing to 1.8 min.", "r²SCAN+SOC single point with band energies (5 atoms, 100 k-points, with a search for the band edges over many further k-points): 3.3 min on 16 vCPUs (Intel Xeon).", "Together these used 64 vCPU-minutes."]}}